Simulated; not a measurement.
{"formula": "WP2", "space_group": "Cmc2_1", "property": "surface energy and work function", "of": {"face": "(1 0 0)", "termination": "WP2, with WP2 at 1.59 Å beneath it as cut"}, "method": {"name": "r²SCAN on a slab", "program": "dft", "known_error": "In our r²SCAN tests, work functions were 0.2 eV too low on average and up to 0.7 (37 faces of 16 crystals), and five elements' mean surface energies within 21% of measurement; compounds' are untested."}, "notes": ["The surface stress is rough: in our test on one face of a metal, it went from 0.8 to 1.9 N/m with the mesh and the thickness.", "The cut breaks 21.5 W–P (2.49 to 2.50 Å) and 7.2 W–W (3.18 Å) bonds per nm², for the two new faces together.", "The slab is bare and stoichiometric. A learned potential (PET-OMat) chose its cut and starting positions, from which r²SCAN relaxed it. A reconstruction may have been missed, and no other thickness was tried.", "The values leave out spin–orbit coupling.", "The remaining notes are on the crystal's structure and ground state.", "A real form can lie above another if it is made at high pressure or temperature. DFT can also misrank two forms, as r²SCAN puts rutile above anatase, and hcp Co above bcc."], "structure": {"cell": {"a": 3.184, "b": 11.17, "c": 4.99}, "sites": [["W", "4a", 0, 0.0934, 0], ["P", "4a", 0, 0.2994, 0.1986], ["P", "4a", 0, 0.4308, 0.8815]], "relaxed_in": "r²SCAN", "starting_structure": "a measured one from the Crystallography Open Database", "slab": {"atoms": 42, "thickness_A": 11.1, "surface_cell": {"a": 4.99, "b": 11.17, "gamma": 90.0}}}, "values": {"surface_energy_J_per_m2": 2.57, "work_function_eV": 4.78, "tensile_surface_stress_averaged_over_directions_N_per_m": 1.6, "outer_atoms_move_out_from_slab_middle_A": {"W": -0.19, "P": {"least": -0.1, "greatest": 0.1}}}, "ground_state": {"method": "r²SCAN", "program": "dft", "energy_above_hull_meV_per_atom": 15, "magnetic_order": "none"}, "notes_on_the_results": {"notes": ["Another cut of this face gives 2.21 J/m².", "The remaining notes are on the crystal's structure and ground state.", "The crystal lies 15 meV per atom above another structure of this formula, one from our own calculations in space group P-6m2."]}, "run_times": {"this_property": ["The learned potential PET-OMat, first guess at the structure, which DFT may not use (6 atoms): 9 s on 4 vCPUs (AMD EPYC).", "The learned potential PET-OMat, screening and relaxations of candidate slabs, 3 runs (at most 112 atoms): from 32 s (1 face) to 1.8 min (13 faces) on 16 vCPUs (Intel Xeon), summing to 2.9 min.", "r²SCAN relaxation in a fixed cell, 5 runs (cell with vacuum): from 30 s (18 atoms, 96 k-points, 6 steps) to 1.8 min (48 atoms, 30 k-points, 6 steps) on 16 vCPUs (AMD EPYC), summing to 6.1 min.", "r²SCAN single point, 9 runs: from 14 s (6 atoms, 2,244 k-points) to 1.9 min (48 atoms, 72 k-points, cell with vacuum) on 16 vCPUs (AMD EPYC), summing to 6.6 min.", "Together these used 4.2 vCPU-hours.", "These runs were for 5 cuts of its faces together."]}}